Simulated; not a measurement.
{"formula": "Y5SnSe4", "space_group": "I4/m", "property": "Mössbauer parameters", "of": {"nucleus": "119Sn"}, "method": {"name": "r²SCAN+rVV10", "program": "dft", "known_error": "In our tests its isomer shifts missed 27 measured ones by 0.12 mm/s on average, and its splittings were typically a quarter off, and too large for tin(II)."}, "notes": ["The parameters are for atoms at rest. Velocities are for the γ ray of 23.87 keV. The splitting has the sign of eQVzz, for the excited level's tabulated quadrupole moment Q of −132 mb (Stone, IAEA, INDC(NDS)-0833, 2021).", "The isomer shift is against CaSnO₃ or SnO₂, from the density at the nucleus by a straight line that is fitted to the measured shifts of 27 sites. How well it ranks similar crystals hasn't been tested.", "Spin–orbit coupling is left out, which can move the gradients at and beside Sn. In our tests it moved some heavy elements' by next to nothing, and Bi's in Bi₂Se₃ by over half."], "values": {"sites": {"Sn": {"isomer_shift_mm_per_s": 1.87, "quadrupole_splitting_mm_per_s": -0.17, "Vzz_1e21_V_per_m2": 2.08, "asymmetry": 0, "Vzz_axis": "along c (towards a neighbouring Y)"}}}, "structure": {"cell": {"a": 9.241, "c": 5.849}, "sites": [["Y", "2a", 0, 0, 0], ["Y", "8h", 0.1962, 0.3991, 0], ["Sn", "2b", 0, 0, 0.5], ["Se", "8h", 0.1017, 0.6987, 0]], "relaxed_in": "r²SCAN+rVV10", "starting_structure": "a calculated one from the Alexandria database"}, "ground_state": {"method": "r²SCAN+rVV10", "program": "dft", "energy_above_hull_meV_per_atom": 2, "magnetic_order": "none"}, "notes_on_the_results": {"notes": ["By Löwdin's projections, Sn's valence shell holds 1.33 s and 3.42 p electrons, of which the p orbital along the axis of Vzz holds 1.12 electrons, and the two across it 1.15 each on average. These counts move charge from anions to cations, so they compare only between sites with like neighbours, and to about 0.03 electron. In our tests an imbalance of under 0.2 electron followed the gradient poorly. In a few test crystals an s electron was worth about +3.6 mm/s of shift, and a p electron −0.4."]}, "run_times": {"this_property": ["r²SCAN+rVV10 single point with electric field gradients, 2 runs (10 atoms): 16 s (768 k-points) and 31 s (2,048 k-points) on 16 vCPUs (AMD EPYC).", "r²SCAN+rVV10 single point (10 atoms, 360 k-points): 14 s on 16 vCPUs (AMD EPYC).", "Together these used 16 vCPU-minutes."]}}